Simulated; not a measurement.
{"material": "amorphous Si₂N₂O", "defect": "interstitial Cl", "method": "These results are calculated by density functional theory, in the hybrid HSE06 unless a key names another functional. The film is modelled by 6 periodic cells, with no surface, which were chosen from 32 for a low energy, a wide gap and few dangling bonds. First the learned potential PET-MAD-S 1.6 quenched 1 from the melt at about 60 K/ps, with springs to keep hot anions from pairing; learned NEP potentials quenched 5 from the melt at about 4 K/ps and a chosen density, with springs against gas molecules, and the learned PET-MAD-S 1.6 annealed those. r²SCAN then aged each by keeping whichever of over 100 local disturbances lowered it, and r²SCAN+rVV10 relaxed it to zero stress. Plain r²SCAN then relaxed its atoms once more. Each site is a random hollow of a cell. The film only relaxes about the defect, and isn't melted or annealed with it, so an impurity that was there during growth may be bonded otherwise. The search can move the defect by a bond or more, and to another place at each charge. Our plane-wave PAW DFT code relaxed each charge at fixed volume and spin, first in r²SCAN (500 eV) from distorted starts and from the neighbouring charges' structures, and then in HSE06 (450 eV) from the best of those, at the k-point (¼, ¼, ¼), with Γ too for the band edges. Spin–orbit coupling and zero-point motion are left out. Charged cells have Kumagai and Oba's correction, and vertical levels that of Gake et al., both in our own code, with the film's dielectric constants from perturbation theory in r²SCAN, at Γ in one to three of its cells.", "known_error": "In our tests, mostly on vacancies, H and main-group guests in oxides and nitrides, a site's thermodynamic level in HSE06 moved by 0.05 eV in VASP at the same structures (root mean square), by 0.2 in a cell four times as large, and by 0.2 with 60% more starts, which moved a mean of six sites by 0.1. Most hardly moved, and a few by 1 eV or more. Those starts moved HSE06's vertical levels by 0.4 eV, and formation energies in both HSE06 and r²SCAN by 0.2, apart from two sites in Si₃N₄. Where we compared them, HSE06's gaps of such cells lay from about 1.5 eV under measured ones (SiO₂ and AlN) to about 1 over (Nb₂O₅), so whether a level near an edge is in a real film's gap isn't settled.", "check_against_measurements": "We found no measured level of an identified defect in an amorphous nitride. In HSE06, eleven vertical levels in amorphous oxides were 0.9 eV from measured absorption, photoemission and detrapping energies (root mean square), which misses our bar of 0.6, though an absorption also has the attraction that these leave out. The error in a change was 1.2 eV, against 2.1 for predicting none. HSE06's thermodynamic levels in two silicate glasses failed against redox potentials in melts: under 80% of pairs were in order, and changes were worse than predicting none. A melt compensates each charge and these cells don't, and the errors follow the defect's charge, by about 1 eV for each unit.", "definitions": "A level is the Fermi level at which two relaxed charges are equal in energy, whatever barrier lies between them. A vertical level keeps the atoms of its first charge, and has no attraction between electron and hole. Each method's edges are its own highest filled and lowest empty levels of the same cell with nothing added. They can be tail states, and they and the film's own traps can lie on the miscoordinated atoms that a fast quench leaves. U is the level at which a charge gains an electron less that at which it loses one. It is given only at sites where every carrier is on or beside the defect, so its mean needn't be the difference of the mean levels. A carrier counts as spread if under about half of it lies in a sphere of 15 atoms' volume. So small a cell can't hold a shallow, hydrogen-like state. A state with no unpaired electron is spin-restricted. Each method has its own state of each charge, which is the lowest that it found, except that one with a spread carrier has to be 0.7 eV lower to count, and one with a carrier trapped elsewhere 0.5 eV. Charges that weren't tried can be lower, as the film itself can trap further carriers. A bond is any contact within 0.45 Å of the covalent radii's sum that no third atom bridges at over 80°. Formation energies have the Fermi level at the method's own valence edge, and exchange atoms with Cl₂ molecules. They leave out what the glass itself gained, where undoing the defect shows a gain. An atom's spin or share is that in its Voronoi cell.", "charges_tried": ["+1", "0", "−1"], "site": "4 of 6", "place_angstrom": [5.4, 1.34, 10.38], "the_host_cells_atoms_by_number_of_bonds_in_r2scan": {"N": {"2": 1, "3": 42, "4": 1}, "O": {"2": 21, "3": 1}, "Si": {"4": 43, "5": 1}}, "structure_before_relaxing_made_from_the_r2scan_host": {"lattice_angstrom": [[10.914, -0.054, 0.13], [-0.053, 10.966, 0.241], [0.13, 0.241, 10.804]], "positions_angstrom": {"N1": [7.07, 7.89, 7.65], "N2": [8.35, 8.56, 3.06], "N3": [9.15, 5.31, 3.82], "N4": [4.66, 2.95, 1.29], "N5": [0.16, 7.31, 9.92], "N6": [0.18, 7.77, 3.77], "N7": [9.4, 1.36, 2.13], "N8": [4.72, 7.59, 9.45], "N9": [7.15, 4.11, 5.3], "N10": [1.96, 6.48, 0.44], "N11": [10.13, 6.5, 1.86], "N12": [2.48, 6.41, 8.42], "N13": [0.32, 10.53, 9.38], "N14": [7.04, 9.57, 5.29], "N15": [10.69, 0.41, 7.08], "N16": [4.58, 2.88, 9.33], "N17": [0.65, 8.8, 1.21], "N18": [1.11, 5.06, 3.79], "N19": [4.57, 0.67, 7.57], "N20": [6.7, 1.43, 5.86], "N21": [6.26, 9.37, 9.93], "N22": [10.74, 10.15, 3.73], "N23": [9.74, 8.45, 8.15], "N24": [2.72, 9.41, 2.91], "N25": [6.81, 4.29, 10.28], "N26": [9.08, 0.67, 4.9], "N27": [0.22, 2.04, 4.36], "N28": [8.83, 8.58, 10.92], "N29": [4.14, 2.86, 6.56], "N30": [2.09, 1.67, 8.58], "N31": [4.63, 4.91, 4.65], "N32": [6.81, 4.12, 2.55], "N33": [9.22, 5.74, 6.67], "N34": [9.28, 2.9, 6.58], "N35": [4.42, 7.42, 1.33], "N36": [1.86, 0.17, 0.3], "N37": [9.03, 4.03, 0.93], "N38": [4.16, 11.0, 5.42], "N39": [3.83, 0.69, 2.48], "N40": [4.1, 5.25, 10.42], "N41": [7.07, 0.14, 3.15], "N42": [5.15, 9.08, 3.41], "N43": [2.75, 3.19, 3.56], "N44": [4.99, 5.14, 7.8], "O45": [4.12, 9.87, 0.55], "O46": [9.26, 8.27, 5.68], "O47": [2.71, 5.19, 6.16], "O48": [7.08, 1.91, 0.96], "O49": [8.5, 10.62, 9.13], "O50": [2.2, 10.32, 7.25], "O51": [0.53, 4.55, 7.42], "O52": [0.39, 3.21, 2.02], "O53": [0.66, 7.03, 6.59], "O54": [3.16, 6.91, 3.8], "O55": [2.4, 3.08, 10.89], "O56": [7.64, 10.5, 0.95], "O57": [7.62, 6.35, 1.67], "O58": [9.33, 3.99, 8.99], "O59": [6.92, 3.19, 7.84], "O60": [5.27, 2.46, 3.88], "O61": [7.24, 6.82, 5.12], "O62": [8.61, 6.26, 9.69], "O63": [4.64, 9.01, 7.33], "O64": [10.91, 2.27, 10.65], "O65": [2.31, 8.95, 9.78], "O66": [3.49, 5.1, 2.18], "Si67": [10.14, 1.57, 5.9], "Si68": [4.92, 8.69, 10.79], "Si69": [10.18, 0.81, 3.57], "Si70": [3.12, 10.66, 1.51], "Si71": [9.83, 4.28, 7.47], "Si72": [10.1, 2.67, 1.21], "Si73": [4.06, 10.4, 3.85], "Si74": [8.49, 4.71, 10.17], "Si75": [4.24, 4.56, 6.29], "Si76": [7.34, 8.14, 6.09], "Si77": [5.95, 3.99, 4.05], "Si78": [0.45, 7.12, 0.78], "Si79": [3.76, 2.05, 8.1], "Si80": [3.02, 5.13, 3.75], "Si81": [7.46, 0.29, 4.84], "Si82": [9.49, 7.61, 9.65], "Si83": [1.08, 3.31, 3.5], "Si84": [1.27, 9.93, 10.63], "Si85": [4.96, 1.43, 6.0], "Si86": [6.85, 9.4, 3.58], "Si87": [3.91, 3.59, 10.72], "Si88": [3.82, 10.33, 7.02], "Si89": [7.53, 2.85, 6.39], "Si90": [4.01, 2.37, 2.79], "Si91": [1.83, 7.37, 9.63], "Si92": [4.12, 6.09, 8.93], "Si93": [8.19, 5.49, 5.26], "Si94": [9.91, 10.19, 8.44], "Si95": [7.82, 0.76, 1.75], "Si96": [9.74, 8.76, 4.12], "Si97": [0.96, 9.08, 2.88], "Si98": [5.79, 8.5, 8.45], "Si99": [8.3, 4.97, 2.28], "Si100": [8.69, 7.56, 1.66], "Si101": [5.88, 3.93, 8.82], "Si102": [3.5, 6.02, 0.91], "Si103": [1.57, 5.78, 7.13], "Si104": [6.31, 3.32, 1.07], "Si105": [1.55, 1.88, 10.25], "Si106": [3.93, 7.98, 2.88], "Si107": [10.0, 7.32, 6.88], "Si108": [7.79, 9.88, 10.4], "Si109": [1.26, 0.34, 7.84], "Si110": [10.73, 6.05, 3.49], "Cl111": [5.4, 1.34, 10.38]}}, "gap_in_hse06_ev": 4.78, "gap_in_r2scan_ev": 3.81, "levels": [{"charges": "+1/0", "above_valence_edge_in_hse06_ev": 0.91, "below_conduction_edge_in_hse06_ev": 3.86, "above_valence_edge_in_r2scan_ev": -0.17}, {"charges": "0/−1", "above_valence_edge_in_hse06_ev": 0.62, "below_conduction_edge_in_hse06_ev": 4.16, "above_valence_edge_in_r2scan_ev": 0.27}, {"charges": "+1/−1", "above_valence_edge_in_hse06_ev": 0.77, "below_conduction_edge_in_hse06_ev": 4.01, "above_valence_edge_in_r2scan_ev": 0.05}], "vertical_levels": [{"from_charge": "+1", "to_charge": "0", "above_valence_edge_in_hse06_ev": 4.21, "below_conduction_edge_in_hse06_ev": 0.57}, {"from_charge": "0", "to_charge": "−1", "above_valence_edge_in_hse06_ev": 1.6, "below_conduction_edge_in_hse06_ev": 3.18}], "u_by_charge_in_hse06_ev": {"0": -0.29}, "states_in_hse06": [{"charge": "+1", "unpaired_electrons": 0, "carriers": "on or beside the defect", "lowest_of_the_charges_tried_at_fermi_levels": "below 0.77 eV", "formation_energy_in_hse06_ev": 0.68, "formation_energy_in_r2scan_ev": 1.15, "correction_included_in_hse06_ev": 0.44, "bonds_of_the_added_Cl": "N at 1.75 Å", "new_bonds_between_anions": ["N16–Cl111 at 1.75 Å"], "other_minima": [{"uncorrected_energy_over_this_in_hse06_ev": 0.82, "unpaired_electrons": 2}], "unpaired_electrons_tried_in_either_method": [0, 2], "starts": {"HSE06": 2, "r²SCAN": 24}, "largest_force_ev_per_angstrom": 0.02, "relaxed_positions_of_atoms_that_moved_over_0.15_angstrom": {"Si79": [3.66, 2.06, 7.96], "Cl111": [5.41, 1.32, 9.96]}}, {"charge": "0", "unpaired_electrons": 1, "carriers": "on or beside the defect", "formation_energy_in_hse06_ev": 1.6, "formation_energy_in_r2scan_ev": 0.99, "bonds_of_the_added_Cl": "Si at 2.09 Å", "atoms_with_most_spin": [{"atom": "N21", "spin": 0.47, "from_the_added_atom_angstrom": 2.5, "bonds": "Si at 1.75, Si at 1.79, Si at 1.88 Å"}, {"atom": "Cl111", "spin": 0.25}], "unpaired_electrons_tried_in_either_method": [1], "starts": {"HSE06": 1, "r²SCAN": 14}, "largest_force_ev_per_angstrom": 0.034, "relaxed_positions_of_atoms_that_moved_over_0.15_angstrom": {"N1": [7.04, 8.04, 7.71], "N16": [4.49, 3.01, 9.2], "N17": [0.77, 8.9, 1.25], "N19": [4.51, 0.75, 7.44], "N21": [6.22, 9.38, 10.07], "N24": [2.71, 9.2, 3.33], "N30": [2.03, 1.78, 8.43], "N35": [4.53, 7.23, 1.47], "N36": [2.1, 0.27, 0.07], "N39": [3.88, 0.61, 2.33], "O45": [3.83, 9.45, 0.74], "O54": [3.15, 6.74, 3.77], "O55": [2.35, 3.18, 10.77], "O66": [3.34, 4.94, 2.11], "Si68": [4.9, 8.51, 10.94], "Si70": [3.61, 11.03, 0.97], "Si73": [3.97, 10.32, 3.75], "Si79": [3.7, 2.14, 7.96], "Si84": [1.41, 9.99, 10.64], "Si85": [4.94, 1.48, 5.86], "Cl111": [5.38, 0.76, 10.26]}}, {"charge": "−1", "unpaired_electrons": 0, "lowest_of_the_charges_tried_at_fermi_levels": "above 0.77 eV", "formation_energy_in_hse06_ev": 2.22, "formation_energy_in_r2scan_ev": 1.26, "correction_included_in_hse06_ev": 0.04, "bonds_of_the_added_Cl": "Si at 2.00 Å", "unpaired_electrons_tried_in_either_method": [0], "starts": {"HSE06": 1, "r²SCAN": 10}, "largest_force_ev_per_angstrom": 0.008, "relaxed_positions_of_atoms_that_moved_over_0.15_angstrom": {"N16": [4.46, 3.08, 9.17], "N19": [4.52, 0.77, 7.46], "N21": [6.28, 9.24, 10.07], "N24": [2.72, 9.21, 3.33], "N30": [2.04, 1.78, 8.45], "N35": [4.56, 7.23, 1.47], "N36": [2.07, 0.26, 0.1], "O45": [3.83, 9.43, 0.73], "O54": [3.16, 6.76, 3.78], "O66": [3.3, 4.97, 2.11], "Si68": [4.95, 8.51, 10.92], "Si70": [3.61, 11.01, 0.98], "Si79": [3.71, 2.15, 7.97], "Cl111": [5.32, 0.86, 10.38]}}]}